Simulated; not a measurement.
{"formula": "Zr4InGaN2", "space_group": "P-6m2", "property": "plasma frequency and Fermi velocity", "method": {"name": "r²SCAN", "program": "The DFT code and BoltzTraP2 26.3.1", "known_error": "In our tests on 28 metals, its plasma frequencies missed the measured ones by 13% in the median and were mostly too high, most of all in the magnets Fe and FeSn, at 1.7 and 2.6 times the measured."}, "notes": ["BoltzTraP2 interpolated the bands from 770 irreducible k-points. The sums over the Fermi surface are at 300 K, without spin–orbit coupling. The plasma frequency is Drude's, unscreened. All electrons are taken to have one mean free path λ, which isn't calculated. Correlations that make electrons heavier are left out."], "structure": {"cell": {"a": 3.28, "c": 14.408}, "sites": [["Zr", "2g", 0, 0, 0.3469], ["Zr", "2h", "1/3", "2/3", 0.1722], ["In", "1a", 0, 0, 0], ["Ga", "1d", "1/3", "2/3", 0.5], ["N", "2i", "2/3", "1/3", 0.2593]], "relaxed_in": "r²SCAN", "starting_structure": "a calculated one from the Open Quantum Materials Database"}, "values": {"plasma_frequency_eV": 3.38, "rms_fermi_velocity_1e5_m_per_s": 5.17, "resistivity_times_mean_free_path_1e-16_ohm_m2": 23.5, "lowest_plasma_frequency_eV": 1.63, "highest_plasma_frequency_eV": 3.97, "resistivity_times_mean_free_path_along_best_axis_1e-16_ohm_m2": 17.4, "resistivity_times_mean_free_path_along_worst_axis_1e-16_ohm_m2": 79.8}, "ground_state": {"method": "r²SCAN", "program": "dft", "energy_above_hull_meV_per_atom": 36, "magnetic_order": "none"}, "notes_on_the_results": {"notes": ["The plasma frequency is 3.97 eV in the ab plane and 1.63 along c, with a root mean square of 3.38. On their own k-mesh, these sums have 0.27 states per eV and atom at the Fermi level.", "The resistivity times λ is 17.4 × 10⁻¹⁶ Ω m² in the ab plane and 79.8 along c, with a harmonic mean of 23.5."]}, "run_times": {"this_property": ["r²SCAN single point with band energies, 2 runs (8 atoms, 432 k-points): 17 s (bands at 72 k-points) and 28 s (bands at 132 k-points) on 4 vCPUs (AMD EPYC).", "r²SCAN single point with band energies, 5 runs (8 atoms, 432 k-points): from 11 s (bands at 320 k-points) to 17 s (bands at 770 k-points) on 16 vCPUs (AMD EPYC), summing to 75 s.", "BoltzTraP2, band interpolation and Boltzmann transport, 4 runs (8 atoms, 7 bands): from 5 s (320 irreducible k-points) to 11 s (770 irreducible k-points) on 4 vCPUs (AMD EPYC), summing to 28 s.", "Together these used 25 vCPU-minutes."]}}